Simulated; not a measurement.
{"formula": "Ga2TeSe4", "space_group": "I4/m", "property": "point defect", "of": {"defect": "I on Se's site"}, "method": {"name": "DD-RSH-CAM supercell at one k-point, with the atoms held where r²SCAN+rVV10 left them after a search in PBEsol, and corrected for its size", "program": "VASP 6.6.1, with our DFT code for the band gap and the permittivities, and pydefect 0.10.1 for the correction", "known_error": "Seventeen donors' levels were 0.19 eV from measured ones on average, but the six deeper than 0.1 eV were 0.4 off and the worst 1.7."}, "notes": ["Charges from +1 to −1 were calculated, in a supercell of 56 atoms whose images lie 12.4 Å apart. There, at one mean-value k-point, away from Γ, VASP relaxed eleven defect structures with PBEsol, and then, with r²SCAN+rVV10, the best at each charge that the defect held. A relaxation stops, often at its first step in the second functional, once it is predicted to gain under 4 meV more in the first or 8 meV in the second, and that gain is counted. One that runs out of steps may have up to 50 meV left. The size correction (after Kumagai and Oba) uses a static permittivity of 10 to 23 by axis.", "VASP then ran DD-RSH-CAM on three of the defect's structures and on the perfect cell, with the atoms held. Those are the states that were stable in r²SCAN or might become so, and the hybrid hasn't tested any other charge. The valence-band top is the perfect cell's highest level, moved by r²SCAN's step from its k-point to the true top, and the gap of 2.3 eV is DD-RSH-CAM's by our DFT code. These values leave out spin–orbit coupling, which hardly changes the ground state's gap. DD-RSH-CAM's share of exact exchange falls from 100% at short range to 11% at long range, which is the inverse of the crystal's electronic permittivity, and is half way between at 0.4 Å.", "Only the nearest neighbours are listed, so longer bonds may be left out.", "The remaining notes are on the crystal's structure and ground state.", "The gap in r²SCAN+rVV10 is typically 20 to 30% too narrow, by our tests."], "values": {"host_band_gap_eV": 2.3, "stable_charges": [1, 0], "further_charges_may_be_stable": true, "transition_levels": [{"charges": "+1/0", "above_valence_band_eV": 1.87, "below_conduction_band_eV": 0.43}]}, "structure": {"cell": {"a": 7.509, "c": 6.402}, "sites": [["Ga", "4d", 0, 0.5, 0.25], ["Te", "2a", 0, 0, 0], ["Se", "8h", 0.1769, 0.3329, 0]], "relaxed_in": "r²SCAN+rVV10", "starting_structure": "a calculated one, made by putting other elements into a structure from the Materials Project or the Crystallography Open Database and relaxing it with the learned potential PET-OMat"}, "ground_state": {"method": "r²SCAN+rVV10", "program": "our DFT code", "energy_above_hull_meV_per_atom": 0, "magnetic_order": "none"}, "notes_on_the_results": {"notes": ["As the Fermi level rises through the gap, the defect's charge goes from +1 to 0. (+1/0) lies 1.87 eV above the valence-band top and 0.43 eV below the conduction-band bottom. No negative state was found to be stable in the gap (but no starting structure put a second electron into the first one's distortion).", "Counting from the valence-band top, the study from r²SCAN+rVV10's energies, in HSE06's gap of 2.2 eV, has (+1/0) at 1.58 eV. That puts (+1/0) 0.62 eV below HSE06's conduction-band bottom. That study's energy at a charge of 0 isn't plain r²SCAN's, whose self-interaction tends to spread a carrier. The trapped electron's energy is taken from its orbital, as calculated in the same structure without that carrier.", "At a charge of +1, it has 2 Ga at 2.70 Å and 1 Te at 3.24 Å, where Se had 2 Ga at 2.43 Å and 1 Te at 2.83 Å. At a charge of 0, with one unpaired electron and 63% of the atoms' spin on one Te, it has 2 Ga at 2.67 Å, where Se had 2 Ga at 2.43 Å and 1 Te at 2.83 Å (of which 1 Te is now 3.40 Å away), and lies 0.5 Å off the site.", "With self-interaction taken out, the study in r²SCAN traps an electron 0.62 eV from the conduction-band bottom, at a charge of 0. Methods can differ by half an eV or more on such a carrier, even on one structure.", "At a charge of −1 the extra electrons spread widely from each of the search's usual starting structures that settled in PBEsol, whose conduction band lies too low. So four distorted starting structures were relaxed again at a k-point where that band lies 0.31 eV higher. The lowest structure that kept those electrons localised was relaxed in r²SCAN+rVV10 at the usual k-point, and kept them there too."]}, "run_times": {"this_property": ["Our DFT code, r²SCAN DFPT permittivity and Born charges with their ground state (7 atoms, 96 k-points, further k-points of its own for the field's response): 13 s on 16 vCPUs (AMD EPYC).", "Our DFT code, RPA@r²SCAN dielectric matrix at one q-point with its ground state (7 atoms, 3 k-points, 753 empty bands, 150 eV screening cutoff): 17 s on 16 vCPUs (Intel Xeon).", "Our DFT code, DD-RSH-CAM single point (7 atoms, 45 k-points): 4.8 min on 16 vCPUs (Intel Xeon).", "Our DFT code, DD-RSH-CAM's screened stand-in single point with band energies (7 atoms, 45 k-points, bands at 8 k-points): 5.2 min on 16 vCPUs (Intel Xeon).", "Our DFT code, r²SCAN single point, 2 runs (7 atoms): 6 s (45 k-points) and 11 s (6×6×6 k-mesh) on 4 vCPUs (AMD EPYC).", "Our DFT code, r²SCAN single point with band energies, 3 runs (7 atoms, 45 k-points): from 6 s to 9 s (both of those: bands at 45 k-points) on 4 vCPUs (AMD EPYC), summing to 24 s.", "Our DFT code, HSE06 single point with band energies (7 atoms, 45 k-points, bands at 8 k-points): 3.1 min on 16 vCPUs (Intel Xeon).", "Our DFT code, r²SCAN single point with band energies (7 atoms, 108 k-points, bands at 4 k-points): 7 s on 4 vCPUs (Intel Xeon).", "Our DFT code, r²SCAN DFPT Γ-point phonons, permittivity and Born charges with their ground state (7 atoms, 96 k-points, further k-points of its own for the field's response): 39 s on 16 vCPUs (Intel Xeon).", "pydefect, finite-size charge corrections, 25 runs: 2 to 6 s each on 4 vCPUs (AMD EPYC), summing to 79 s.", "Its runs, timed or not, include those on the perfect crystal, and the semilocal search for the defect's structures."]}}